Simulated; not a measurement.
{"formula": "Pb2V3O9", "space_group": "P1", "property": "altermagnetism and spin splitting", "method": {"name": "r²SCAN+U (U = 1 eV on V)", "program": "dft", "known_error": "Its classing of a given order agreed with a second analysis for all 137 antiferromagnets in our tests, so it is as sure as the calculated order and structure."}, "notes": ["The values leave out spin–orbit coupling.", "The remaining notes are on the crystal's structure and ground state.", "r²SCAN+U can choose the wrong magnetic order, or give one to a crystal that really has none.", "A U can give moments to a compound with one d electron that really has none, as it does the metal SrVO₃, and VO₂, whose ions really pair."], "values": {"is_altermagnet": false, "largest_spin_moment_within_a_sphere_μB": 0.72}, "structure": {"cell": {"a": 6.998, "b": 7.432, "c": 8.976, "alpha": 101.89, "beta": 103.27, "gamma": 116.12}, "sites": [["Pb", "1a", 0, 0, 0], ["Pb", "1a", 0.2332, 0.7165, 0.3355], ["Pb", "1a", 0.5862, 0.56, 0.1478], ["Pb", "1a", 0.817, 0.2656, 0.4792], ["V", "1a", 0.2634, 0.2267, 0.4022], ["V", "1a", 0.4053, 0.6627, 0.7296], ["V", "1a", 0.4149, 0.1733, 0.7514], ["V", "1a", 0.5569, 0.043, 0.0783], ["V", "1a", 0.8208, 0.7858, 0.5618], ["V", "1a", 1.0028, 0.4829, 0.9197], ["O", "1a", 0.0766, 0.023, 0.6564], ["O", "1a", 0.1165, 0.541, 0.7713], ["O", "1a", 0.195, 0.4681, 0.068], ["O", "1a", 0.23, 0.4302, 0.5124], ["O", "1a", 0.3892, 0.3135, 0.2745], ["O", "1a", 0.3812, 0.8487, 0.6691], ["O", "1a", 0.3873, 0.1078, 0.9503], ["O", "1a", 0.4276, 0.1573, 0.5309], ["O", "1a", 0.4512, 0.4145, 0.8135], ["O", "1a", 0.4373, 0.9556, 0.209], ["O", "1a", 0.5871, 0.8381, 0.9655], ["O", "1a", 0.6266, 0.7984, 0.4132], ["O", "1a", 0.7035, 0.7221, 0.707], ["O", "1a", 0.7428, 0.2498, 0.8276], ["O", "1a", 0.812, 0.2618, 0.1935], ["O", "1a", 0.867, 0.5977, 0.4632], ["O", "1a", 0.9625, 0.6748, 0.0192], ["O", "1a", 1.0086, 1.0069, 0.2853]], "relaxed_in": "r²SCAN+U (U = 1 eV on V)", "starting_structure": "a measured one from the Crystallography Open Database"}, "ground_state": {"method": "r²SCAN+U", "program": "dft", "energy_above_hull_meV_per_atom": 2, "magnetic_order": "antiferromagnetic"}, "notes_on_the_results": {"notes": ["In the calculated order, spins are parallel out to 3.73 Å, and opposed in all of the V2–V3 pairs at 6.31 Å and in all at 6.33 Å. An element's sites are numbered as they come in the structure. The real crystal's pattern can be another.", "It isn't an altermagnet, since a translation takes one spin's atoms to the other's, which makes the two spins' bands the same at every k-point. None of the orders that were searched is one."]}}